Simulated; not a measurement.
{"formula": "CuCr2O5", "space_group": "C2/c", "property": "orbital make-up of the electronic states", "method": {"name": "r²SCAN+U (U = 3 eV on Cu and 1 eV on Cr), with Löwdin's projections of the states", "program": "our DFT code", "known_error": "In our tests on eleven compounds of Cr to Ni, VASP's U, which acts on other orbitals than our DFT code's, gave the d states 1 to 9 points more of the valence edge, in one made the lowest empty state another band's, and moved the d states' centre up by up to 0.4 eV and the anion's p down by up to 0.6 in the five where those were compared, while another choice of orbitals often changes a share by 10 to 60% of itself."}, "notes": ["Our DFT code projects the states on free atoms' orbitals, made orthogonal by Löwdin's method, and our own script averages over energy, so counts and shares are approximate.", "A shell's centre is the mean energy of the middle 80% of its filled states, over all its element's atoms, and its marks are the means around their 10% and 90% points. Its count includes its share of the bonds, so a formally empty shell has one too.", "What a shell has below the lowest energy that is counted, as in the 2s bands of N, O and F, is left out, so its count can be short.", "Energies are from the valence-band top, and states are counted down to −12 eV. A shell may have gaps between its marks, so its centre is a mean and needn't be a level. Weight in a distant band can pull a mark far out, and the centre too.", "The U lowers the filled states of the shell that it acts on and raises the empty ones, so these figures depend on its size.", "The shares of the highest filled and the lowest empty state are means over any states that are degenerate with them. Those within 0.3 eV can differ, since a flatter band nearby can outweigh that state.", "The rest of the states lies in shells that aren't named, such as most elements' outer s, or in no orbital, as between the atoms. Most metals' empty p shells aren't projected on, so their neighbours' counts and shares take in part of that weight.", "The remaining notes are on the crystal's structure and ground state.", "In our tests on ten oxides and oxychlorides of divalent Cu, the gap in r²SCAN with a U missed measured ones by 0.4 eV on average, and was from 1.0 too narrow to 0.4 too wide.", "r²SCAN+U can choose the wrong magnetic order, or give one to a crystal that really has none."], "caution": "The crystal's structure or ground state is in some doubt; see the notes after the results.", "values": {"filled_shells": {"Cu 3d": {"electrons_per_atom": 9.2, "centre_eV": -3.62, "lower_mark_eV": -5.8, "upper_mark_eV": -1.8}, "Cr 3d": {"electrons_per_atom": 3.9, "centre_eV": -3.37, "lower_mark_eV": -6.1, "upper_mark_eV": -0.7}, "O 2p": {"electrons_per_atom": 4.9, "centre_eV": -3.72, "lower_mark_eV": -6.2, "upper_mark_eV": -1.2}}, "shares_within_0.3_eV_of_the_valence_band_top_percent": {"O 2p": 50, "Cr 3d": 39, "Cu 3d": 6, "the rest": 5}, "shares_within_0.3_eV_of_the_conduction_band_bottom_percent": {"Cr 3d": 47, "O 2p": 42, "Cu 3d": 6, "the rest": 6}, "shares_of_the_highest_filled_state_percent": {"O 2p": 48, "Cr 3d": 45, "Cu 3d": 2, "the rest": 5}, "shares_of_the_lowest_empty_state_percent": {"Cr 3d": 48, "O 2p": 37, "Cu 3d": 8, "the rest": 6}, "other_spins_edge_below_the_valence_band_top_eV": 0.56, "other_spins_edge_above_the_conduction_band_bottom_eV": 2.22, "top_and_bottom_have_opposite_spins": false}, "structure": {"cell": {"a": 10.276, "b": 4.888, "c": 6.99, "beta": 115.53}, "sites": [["Cu", "4a", 0, 0, 0], ["Cr", "8f", 0.1865, 0.4989, 0.3739], ["O", "4e", 0, 0.3946, 0.25], ["O", "8f", 0.1351, 0.1574, 0.9379], ["O", "8f", 0.1961, 0.3076, 0.6304]], "relaxed_in": "r²SCAN+U (U = 3 eV on Cu and 1 eV on Cr)", "starting_structure": "a calculated one from the Open Quantum Materials Database"}, "ground_state": {"method": "r²SCAN+U", "program": "our DFT code", "energy_above_hull_meV_per_atom": 124, "magnetic_order": "ferrimagnetic"}, "notes_on_the_results": {"notes": ["The remaining notes are on the crystal's structure and ground state.", "The electrons with a U may settle in several states, and this is the lowest that a search found in this cell."]}, "run_times": {"this_property": ["Our DFT code, r²SCAN+U single point with density of states (16 atoms, 245 k-points, 1,521-point k-mesh for the density of states, spin-polarised): 79 s on 16 vCPUs (AMD EPYC)."]}}